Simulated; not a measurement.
{"formula": "WO3", "space_group": "P2_12_12_1", "property": "electric field gradients and quadrupole couplings", "method": {"name": "r²SCAN", "program": "dft", "known_error": "In our tests on 74 crystals, 83 quadrupole couplings of various elements lay typically 10% from the measured ones, and within 25% four times in five, though small ones can be far off."}, "notes": ["The gradients are for atoms at rest. Vzz is the tensor's principal value of largest size. A coupling is the size of eQVzz/h, for the isotope's tabulated quadrupole moment Q (Stone, IAEA, INDC(NDS)-0833, 2021). A site's number counts its element's sites in the structure's order.", "Spin–orbit coupling is left out, which can move the gradients at and beside W. In our tests it moved some heavy elements' by next to nothing, and Bi's in Bi₂Se₃ by over half.", "We haven't compared a gradient at W with measurement, so the known error doesn't cover it.", "The remaining notes are on the crystal's structure and ground state.", "The gap in r²SCAN is typically 20 to 30% too narrow, by our tests."], "values": {"sites": {"W": {"Vzz_1e21_V_per_m2": 17.6, "asymmetry": 0.33}, "O1": {"Vzz_1e21_V_per_m2": 4.61, "asymmetry": 0.12, "Vzz_axis": "at 16° to its shortest bond (to W)", "isotope": "17O", "quadrupole_coupling_size_MHz": 2.86, "highest_NQR_line_MHz": 0.854}, "O2": {"Vzz_1e21_V_per_m2": 4.26, "asymmetry": 0.36, "Vzz_axis": "towards a neighbouring W", "isotope": "17O", "quadrupole_coupling_size_MHz": 2.64, "highest_NQR_line_MHz": 0.771}, "O3": {"Vzz_1e21_V_per_m2": 2.43, "asymmetry": 0.16, "Vzz_axis": "at 29° to its shortest bond (to W)", "isotope": "17O", "quadrupole_coupling_size_MHz": 1.5, "highest_NQR_line_MHz": 0.449}}}, "structure": {"cell": {"a": 5.196, "b": 5.287, "c": 7.736}, "sites": [["W", "4a", 0.2348, 0.0028, 0.0361], ["O", "4a", 0.0364, 0.2873, 0.0329], ["O", "4a", 0.0306, 0.2789, 0.467], ["O", "4a", 0.1845, 0.0078, 0.7559]], "relaxed_in": "r²SCAN", "starting_structure": "a calculated one from the Alexandria database"}, "ground_state": {"method": "r²SCAN", "program": "dft", "energy_above_hull_meV_per_atom": 0, "magnetic_order": "none"}, "notes_on_the_results": {"notes": ["By Löwdin's projections, O1's p orbital along the axis of Vzz holds 1.55 electrons, and the two across it 1.66 each on average; O2's p orbital along the axis of Vzz holds 1.56 electrons, and the two across it 1.66 each on average; O3's p orbital along the axis of Vzz holds 1.57 electrons, and the two across it 1.62 each on average. These counts move charge from anions to cations, so they compare only between sites with like neighbours, and to about 0.03 electron. In our tests an imbalance of under 0.2 electron followed the gradient poorly."]}, "run_times": {"this_property": ["r²SCAN single point with electric field gradients (16 atoms, 200 k-points): 21 s on 4 vCPUs (AMD EPYC).", "r²SCAN single point (16 atoms, 200 k-points): 25 s on 4 vCPUs (AMD EPYC).", "Together these used 3.1 vCPU-minutes."]}}